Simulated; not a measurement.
{"formula": "Ba2Ga3Si2", "space_group": "C2/m", "property": "plasma frequency and Fermi velocity", "method": {"name": "r²SCAN", "program": "The DFT code and BoltzTraP2 26.3.1", "known_error": "In our tests on 28 metals, its plasma frequencies missed the measured ones by 13% in the median and were mostly too high, most of all in the magnets Fe and FeSn, at 1.7 and 2.6 times the measured."}, "notes": ["BoltzTraP2 interpolated the bands from 7613 irreducible k-points. The sums over the Fermi surface are at 300 K, without spin–orbit coupling. The plasma frequency is Drude's, unscreened. All electrons are taken to have one mean free path λ, which isn't calculated. Correlations that make electrons heavier are left out."], "values": {"plasma_frequency_eV": 3.25, "rms_fermi_velocity_1e5_m_per_s": 4.89, "resistivity_times_mean_free_path_1e-16_ohm_m2": 24.0, "lowest_plasma_frequency_eV": 2.03, "highest_plasma_frequency_eV": 3.77, "resistivity_times_mean_free_path_along_best_axis_1e-16_ohm_m2": 18.0, "resistivity_times_mean_free_path_along_worst_axis_1e-16_ohm_m2": 52.3}, "structure": {"cell": {"a": 12.765, "b": 4.169, "c": 6.85, "beta": 98.89}, "sites": [["Ba", "4i", 0.331, 0, 0.2741], ["Ga", "2a", 0, 0, 0], ["Ga", "4i", 0.3849, 0, 0.8017], ["Si", "4i", 0.0552, 0, 0.3738]], "relaxed_in": "r²SCAN", "starting_structure": "a calculated one from the Alexandria database"}, "ground_state": {"method": "r²SCAN", "program": "dft", "energy_above_hull_meV_per_atom": 102, "magnetic_order": "none"}, "notes_on_the_results": {"notes": ["The plasma frequency is 3.77 eV along b, 3.66 at 4° from the normal to the ab plane and 2.03 at 4° from a, with a root mean square of 3.25. On their own k-mesh, these sums have 0.44 states per eV and atom at the Fermi level.", "The resistivity times λ is 18.0 × 10⁻¹⁶ Ω m² along b, 20.0 at 3° from the normal to the ab plane and 52.3 at 3° from a, with a harmonic mean of 24.0."]}, "run_times": {"this_property": ["r²SCAN single point with band energies, 11 runs (7 atoms, 270 k-points): from 9 s (bands at 121 k-points) to 40 s (bands at 2,538 k-points) on 16 vCPUs, summing to 3.6 min.", "BoltzTraP2, band interpolation and Boltzmann transport, 4 runs (7 atoms, 3 bands): from 3 s (121 irreducible k-points) to 29 s (2,471 irreducible k-points) on 4 vCPUs (AMD EPYC), summing to 41 s.", "BoltzTraP2, band interpolation and Boltzmann transport (7 atoms, 3 bands, 7,613 irreducible k-points): 2.8 min on 32 vCPUs (AMD EPYC).", "Together these used 2.5 vCPU-hours."]}}